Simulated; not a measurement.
{"formula": "Cu2O3", "space_group": "R-3c", "property": "band gap and magnetic moments under pressure", "method": {"name": "r²SCAN, from cells of slightly less and more volume with the shape and atoms relaxed, at 0 K", "program": "dft", "known_error": "In our tests of r²SCAN on nine mostly stiff crystals without moments, the gap's dE/d ln V was on average 1.0 eV from the measured one and its dE/dP 7 meV per GPa, though a soft crystal's error per GPa can be many times that, and those tests say nothing of a magnet's slopes."}, "notes": ["The remaining notes are on the crystal's structure and ground state.", "r²SCAN can choose the wrong magnetic order, or give one to a crystal that really has none."], "caution": "Some of these results are doubtful; see the notes after them.", "structure": {"cell": {"a": 4.915, "c": 13.437}, "sites": [["Cu", "12c", 0, 0, 0.1521], ["O", "18e", 0.3055, 0, 0.25]], "relaxed_in": "r²SCAN", "starting_structure": "a calculated one from the Alexandria database"}, "values": {"gap_slope_with_pressure_meV_per_GPa": 2.1, "gap_slope_with_log_volume_eV": -0.43, "least_direct_gap_slope_with_log_volume_eV": -0.2, "log_moment_slope_with_log_volume": 0.14, "hydrostatic_bulk_modulus_GPa": 209}, "ground_state": {"method": "r²SCAN", "program": "dft", "energy_above_hull_meV_per_atom": 66, "band_gap_eV": 0.66, "magnetic_order": "antiferromagnetic"}, "notes_on_the_results": {"notes": ["With 2% less and more volume (steps of 0.02 in ln V), and the shape and atoms relaxed, in the same magnetic order, the pressure changes by +4.37 and −3.97 GPa, which is a bulk modulus of 209 GPa. Each 1% of volume changes a by 0.32% and c by 0.36%.", "The r²SCAN gap changes by +9 meV when squeezed and by −9 meV when stretched, so dE/d ln V is −0.43 eV and dE/dP is 2.1 meV per GPa.", "The least direct gap changes by +4 meV when squeezed and by −4 meV when stretched, so its dE/d ln V is −0.20 eV and its dE/dP is 1.0 meV per GPa.", "The integral of the spin density's size, which is 0.48 μB per atom, changes by −0.30% when squeezed and by +0.27% when stretched, so d ln m/d ln V is 0.14.", "A slope of under 1 eV in the volume is within the method's error, so even its sign is unsure.", "The remaining notes are on the crystal's structure and ground state.", "Without a U, the gap in r²SCAN of a compound with moments on an open d shell can be several times too narrow."]}, "run_times": {"this_property": ["r²SCAN relaxation in a fixed cell, 5 runs (10 atoms, 432 k-points, spin-polarised): from 9 s (1 step) to 16 s (4 steps) on 16 vCPUs (AMD EPYC), summing to 64 s.", "r²SCAN single point with band energies, 3 runs (10 atoms, 432 k-points, bands at 47 k-points, spin-polarised): 9 s each on 16 vCPUs (AMD EPYC), summing to 27 s.", "Together these used 24 vCPU-minutes."]}}